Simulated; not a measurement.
{"formula": "Li3V2O2(PO4)2", "space_group": "P-1", "property": "refractive index and optical absorption", "method": {"name": "r²SCAN+U by independent particles, moved to HSE06's gap, without excitons, local fields, phonons or spin–orbit coupling", "program": "dft", "known_error": "We have no test on magnets, and in our tests on 54 other crystals with direct gaps over 1.2 eV, it missed the refractive index measured below the gap by 3% on average."}, "notes": ["HSE06 can hold up moments and open a false gap in a compound that is really a metal, as many with one d electron or a mixed valence are.", "The onsets share the error of HSE06's gap. In our tests on seven magnetic oxides of Ti or V, HSE06's gap was 0.9 to 2.2 eV wider than the measured one.", "Coordinates of k are in the reciprocal axes of the conventional cell.", "The remaining notes are on the crystal's structure and ground state.", "In our tests on oxides, the gap in r²SCAN with a U missed measured ones by 0.5 eV on average, and was about as often too wide as too narrow.", "r²SCAN+U can choose the wrong magnetic order, or give one to a crystal that really has none."], "caution": "Some of these results are doubtful; see the notes after them.", "structure": {"cell": {"a": 5.207, "b": 5.24, "c": 6.958, "alpha": 106.31, "beta": 107.78, "gamma": 96.33}, "sites": [["Li", "1a", 0, 0, 0], ["Li", "2i", 0.2784, 0.4057, 0.3293], ["V", "1d", 0.5, 0, 0], ["V", "1f", 0.5, 0, 0.5], ["P", "2i", 0.1614, 0.3752, 0.7435], ["O", "2i", 0.1363, 0.7423, 0.4123], ["O", "2i", 0.172, 0.6822, 0.843], ["O", "2i", 0.2339, 0.2411, 0.9164], ["O", "2i", 0.3652, 0.3418, 0.62], ["O", "2i", 0.3877, 0.0555, 0.2462]], "relaxed_in": "r²SCAN+U (U = 1 eV on V)", "starting_structure": "a calculated one from the Open Quantum Materials Database"}, "values": {"refractive_index_at_long_wavelengths": 1.97, "electronic_permittivity": 3.88, "refractive_index_at_589_nm": 2.29, "refractive_index_at_589_nm_by_polarisation": {"at 22° from b": 1.81, "at 25° from a": 1.85, "at 6° from c": 3.0}, "birefringence_at_long_wavelengths": 0.516, "birefringence_at_589_nm": 1.181, "abbe_number": null, "onset_of_direct_absorption_at_1_per_μm_eV": 2.34, "onset_above_band_gap_eV": 0.36, "onset_of_direct_absorption_at_10_per_μm_eV": 2.34, "direct_absorption_at_589_nm_per_μm": 0, "efficiency_of_an_ideal_solar_cell_0.5_μm_thick_by_direct_absorption_percent": 12.2}, "ground_state": {"method": "r²SCAN+U", "program": "dft", "energy_above_hull_meV_per_atom": 24, "magnetic_order": "ferromagnetic", "kind_of_order_is_decided_in_this_method": false}, "notes_on_the_results": {"notes": ["Every transition is moved up by 1.34 eV, which makes the least direct gap 2.34 eV, as in HSE06. The band gap in HSE06 is 1.98 eV, and without phonons nothing is absorbed between the two.", "The transition across r²SCAN+U's least direct gap, at the zone-boundary point k = (0, 0, 0.5), is weak: its Kane energy 2|p|²/m is 0.32 eV, as a mean over polarisations. No transition at that point up to 3.0 eV higher has a mean Kane energy of 1 eV. But absorption is strong just above that gap, so the transition across the least direct gap doesn't describe the edge.", "Some polarisation reaches 1 per μm at 2.34 eV, and at 2.74 eV all of them do, a spread of 0.40 eV. The first polarisation lies at 5° from c and the last at 18° from b, 88° apart.", "Up to 9 eV, the mean ε₂, smoothed by 0.1 eV, has peaks of 4.3 at 2.4 eV, 2.3 at 4.7 eV and 2.2 at 5.8 eV.", "The mean index doesn't rise from 656 nm to 486, where it is 2.15 and 1.50, so it has no Abbe number.", "Sunlight (AM1.5G) offers 15.0 mA/cm² above the band gap of 1.98 eV, of which a film 500 nm thick on a mirror, with no reflection at its front, absorbs 8.0 by direct transitions. With only the radiative loss of a perfect absorber with that gap, a film's efficiency would be 12.2%. With so indirect a gap a real film also absorbs with a phonon's help, as silicon does, and could be far more efficient. That is as uncertain as the absorption near the edge.", "The shift exceeds the gap that it corrects, so the strength of the absorption near the edge is uncertain. Where that absorption is strong, the index is uncertain too, even at long wavelengths. In a magnet one shift for all transitions is crude, and those within an ion's own shell, which colour many such crystals, are missing.", "The remaining notes are on the crystal's structure and ground state.", "The magnetic order is undecided, since the lowest states are too close to rank with confidence.", "The gap depends on the order: in r²SCAN+U and on the same k-points, another state, with opposed spins and no net moment, has a gap that is 0.07 eV wider."]}, "run_times": {"this_property": ["HSE06 single point with band energies (17 atoms, 48 k-points, bands at 5 k-points, spin-polarised): 68 s on 16 vCPUs (Intel Xeon).", "r²SCAN+U single point with independent-particle optics (17 atoms, 384 k-points, 106 bands, k·p interpolation between the k-points, spin-polarised): 2.4 min on 16 vCPUs (Intel Xeon).", "r²SCAN+U single point with independent-particle optics (17 atoms, 384 k-points, 1 k-point for the optics, 31 empty bands, spin-polarised): 46 s on 16 vCPUs (AMD EPYC).", "Together these used 68 vCPU-minutes."]}}